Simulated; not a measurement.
{"formula": "Ca2PaNpO8", "space_group": "P2/m", "property": "effective masses", "method": {"name": "r²SCAN without spin–orbit coupling or phonons, as the bare bands' conductivity masses, averaged over each edge's carriers at 300 K", "program": "The DFT code and BoltzTraP2 26.3.1"}, "notes": ["A carrier's mass is the harmonic mean over directions.", "The distance to the next band is the least at one k-point, among the states within 0.1 eV of the edge.", "Values are capped at 50 mₑ. A heavier mass is only rough, and the interpolation's noise can make it far too light.", "In reality an actinide's 5f bands are much changed by spin–orbit coupling and by correlation, which are left out, so the figures for any edge that is made of them are only a rough guide.", "Coordinates of k are in the reciprocal axes of the conventional cell.", "The remaining notes are on the crystal's structure and ground state.", "Few compounds of Pa have been made, so a missing competing phase is likelier than usual.", "Where empty 5f levels set the gap, that in r²SCAN can be far narrower than a hybrid functional's, and we haven't tested it against measurement.", "With spin–orbit coupling a gap in r²SCAN is usually too narrow, so it needn't be nearer the real one than the gap without."], "caution": "Some of these results are doubtful; see the notes after them.", "values": {"electron_mass_mₑ": 4.2, "electron_masses_by_direction_mₑ": {"along a": 1.4, "normal to the ab plane": "over 50", "along b": "over 50"}, "electron_density_of_states_mass_mₑ": 9.3, "effective_density_of_conduction_states_at_300_K_per_cm3": 7.1e+20, "conduction_bottom_at": "zone-boundary point k = (0.5, 0, 0)", "distance_to_the_next_conduction_band_eV": 0.44, "hole_mass_mₑ": 2.5, "hole_masses_by_direction_mₑ": {"at 2° from the normal to the bc plane": 1.4, "along b": 3.2, "at 2° from c": 7.7}, "hole_density_of_states_mass_mₑ": 3.2, "effective_density_of_valence_states_at_300_K_per_cm3": 1.4e+20, "valence_top_at": "zone-boundary point k = (0.5, 0, −0.5)", "distance_to_the_next_valence_band_eV": 0.11}, "structure": {"cell": {"a": 3.841, "b": 7.4, "c": 5.445, "beta": 95.89}, "sites": [["Ca", "2i", 0, 0.2506, 0], ["Pa", "1g", 0.5, 0, 0.5], ["Np", "1h", 0.5, 0.5, 0.5], ["O", "2m", 0.0343, 0, 0.266], ["O", "2n", 0.069, 0.5, 0.2801], ["O", "4o", 0.4509, 0.2685, 0.7222]], "relaxed_in": "r²SCAN", "starting_structure": "a calculated one from the Alexandria database"}, "ground_state": {"method": "r²SCAN", "program": "dft", "energy_above_hull_meV_per_atom": 64, "magnetic_order": "none"}, "notes_on_the_results": {"notes": ["Electrons, whose edge lies at the zone-boundary point k = (0.5, 0, 0): 1.45 mₑ along a, 54 normal to the ab plane and 390 along b, with a harmonic mean of 4.21. Their density-of-states mass, with all bands and valleys, is 9.32 mₑ. At the edge's own wavevector, the next band lies 0.64 eV higher. Among the states within 0.1 eV of the edge, that vertical distance falls to about 0.44 eV.", "The gap of these bands, 1.08 eV, is well under HSE06's with spin–orbit coupling, 2.14, so their edges may be other states than the real ones, or have other shapes."], "on_the_method": {"known_error": "We have no test on bands as narrow as its electrons', whose masses depend strongly on the functional, and whose real carriers often hop as small polarons."}}, "run_times": {"this_property": ["r²SCAN single point with band energies, 5 runs (12 atoms, 60 k-points): from 6 s (bands at 265 k-points) to 20 s (bands at 292 k-points) on 16 vCPUs, summing to 67 s.", "BoltzTraP2, band interpolation and Boltzmann transport (12 atoms, 6 bands, 629 irreducible k-points): 12 s on 4 vCPUs (AMD EPYC).", "Together these used 19 vCPU-minutes."]}}